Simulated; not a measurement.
{"formula": "PtBi2", "space_group": "Pbca", "property": "relaxed structure and formation energy", "method": {"name": "r²SCAN+rVV10", "program": "dft", "known_error": "On compounds with a large volume per atom in our tests, it missed measured formation enthalpies by 0.06 eV per atom and volumes by 1.7% on average. Its competing phases and elements may have used one too. Put on one zero, their energies agreed within 0.13 meV per atom in nine of ten, but about one magnetic run in fifty ended in another state."}, "notes": ["A learned potential took the relaxation's first steps, and DFT finished it. No distortion of lower symmetry was looked for, except any that an order of spins or orbitals brings, so the crystal may be unstable against one.", "The values with spin–orbit coupling rest on a further run, with no atom moved. All the others leave it out. In our tests on four compounds of Pb, formation energies lay 0.12 eV per atom below measured enthalpies on average without the coupling, and 0.03 below with it.", "The hull is built from a list of measured and predicted phases of these elements, in the same method. Most of those were relaxed by a learned potential and then loosely by DFT, which in a few left the potential's cell as it was.", "In our tests the cohesive energies of 22 transition metals missed by 0.4 eV per atom on average, and a compound carries its elements' errors in proportion.", "Without spin–orbit coupling, which lowers free atoms of Tl, Pb, Bi and Po, the cohesive energy is too high.", "The states at the Fermi level are averaged over about 0.1 eV.", "A label such as Bi1 counts that element's sites, in the structure's order.", "The formation energy is relative to fcc Pt and rhombohedral Bi."], "structure": {"cell": {"a": 6.764, "b": 6.84, "c": 13.428}, "sites": [["Pt", "8c", 0.0028, 0.1651, 0.1295], ["Bi", "8c", 0.1271, 0.5372, 0.1851], ["Bi", "8c", 0.1397, 0.1946, 0.9351]], "relaxed_in": "r²SCAN+rVV10", "before_relaxation": {"source": "a calculated one from the Materials Project", "space_group": "Pbca", "cell": {"a": 6.804, "b": 6.871, "c": 13.505}, "sites": [["Pt", "8c", 0.0028, 0.1668, 0.1294], ["Bi", "8c", 0.1271, 0.5398, 0.1852], ["Bi", "8c", 0.1396, 0.1929, 0.9353]]}}, "values": {"formation_energy_eV_per_atom": -0.274, "energy_above_hull_meV_per_atom": 0, "cohesive_energy_eV_per_atom": 4.01, "band_gap_eV": 0.0, "states_at_fermi_level_per_eV_per_atom": 0.23, "unenhanced_sommerfeld_coefficient_mJ_per_K2_per_mol_of_atoms": 0.54, "density_g_per_cm3": 13.11, "volume_Å3_per_atom": 25.89, "magnetic_order": "none", "formation_energy_with_spin_orbit_eV_per_atom": -0.195, "band_gap_with_spin_orbit_eV": 0.0, "states_at_fermi_level_with_spin_orbit_per_eV_per_atom": 0.21, "dimensions_of_bonding": 3, "is_polar": false, "nearest_neighbours_Å": {"Pt–Bi": 2.75}, "neighbours": {"Pt": "6 Bi (1 at 2.75 and 5 at 2.78 Å) [octahedron, angles 83 to 98°]", "Bi1": "3 Pt (1 at 2.75 and 2 at 2.78 Å) and 1 Bi at 3.04 Å", "Bi2": "3 Pt at 2.78 Å and 1 Bi at 3.04 Å"}, "lowest_mixture_of_other_formulas": [{"formula": "Pt2Bi5", "space_group": "C2/c", "share_of_atoms": 0.667, "formation_energy_eV_per_atom": -0.182, "structure_is_from": "Alexandria"}, {"formula": "Pt3Bi4", "space_group": "C2/m", "share_of_atoms": 0.333, "formation_energy_eV_per_atom": -0.245, "structure_is_from": "Alexandria"}], "energy_above_that_mixture_meV_per_atom": -71}, "measured": ["Measured on Bi2Pt (Pa-3): Sommerfeld coefficient 0.667 mJ/(K² mol of atoms) (by relaxation calorimetry, on a single crystal).", "Measured on Bi2Pt (phase not stated): band gap 0 eV (a metal, no gap).", "Measured on PtBi2 (β, Pa-3): band gap 0 eV (a metal, no gap).", "Measured: density 13.34 g/cm³ (pararammelsbergite, 298 K).", "Measured on Bi2Pt (Pa-3): volume 25.09 Å³/atom (diffraction).", "Measured on Bi2Pt (Pa-3): volume 25.08 Å³/atom (diffraction)."], "notes_on_the_results": {"notes": ["Another structure of this formula, one from Alexandria in space group Pnnm, lies 4 meV per atom above the crystal, which counts as a tie, and its volume is about 2% larger.", "The relaxed crystal is itself among the listed phases, one from the Materials Project, and the Materials Project or the COD lists a sample in its space group.", "No lower state came from starting with parallel spins."]}, "run_times": {"relaxation_and_ground_state": ["The learned potential PET-MAD, first guess at the structure, which DFT may not use (24 atoms): 10 s on 4 vCPUs (AMD EPYC).", "r²SCAN+rVV10 single point, 5 runs (24 atoms): from 11 s (72 k-points, light settings) to 23 s (72 k-points, spin-polarised, light settings) on 16 vCPUs (AMD EPYC), summing to 98 s.", "r²SCAN+rVV10 relaxation (24 atoms, 64 k-points, 5 steps): 28 s on 16 vCPUs (AMD EPYC).", "r²SCAN+rVV10 single point with band energies (24 atoms, 64 k-points, bands at 107 k-points): 44 s on 16 vCPUs (AMD EPYC).", "r²SCAN+rVV10 single point with density of states (24 atoms, 54 k-points, 432-point k-mesh for the density of states): 37 s on 16 vCPUs (AMD EPYC).", "r²SCAN+rVV10+SOC single point with density of states (24 atoms, 54 k-points, 432-point k-mesh for the density of states): 2.5 min on 16 vCPUs (AMD EPYC).", "Together these used 96 vCPU-minutes."]}}